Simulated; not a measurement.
{"formula": "Li2NiSn3O8", "space_group": "R-3m", "property": "magnetic ground state among collinear orders", "method": {"name": "r²SCAN+U (U = 2.4 eV on Ni)", "program": "dft", "known_error": "On oxides and halides with a U in our tests, it told rightly whether a magnet has a net moment or is an antiferromagnet in 158 of 184, missed measured ordered moments by 0.3 μB on average, and gave an order to 10 of 11 that really have none. Its competing phases and elements may have used any of our builds. Put on one zero, their energies agreed within 0.13 meV per atom in nine of ten, but about one magnetic run in fifty ended in another state."}, "notes": ["The moments are spins alone, and a site's is that within a sphere whose radius is about 0.4 of its atom's shortest bond.", "A label such as O2 counts that element's sites, in the structure's order.", "The values with spin–orbit coupling rest on a further run, with no atom moved and the spins started along c. All the others leave it out.", "In our tests on oxides of divalent Mn or Ni, the gap in r²SCAN with a U was mostly too narrow, by up to 1.8 eV."], "caution": "Some of these results are doubtful; see the notes after them.", "structure": {"cell": {"a": 6.242, "c": 14.725}, "sites": [["Li", "6c", 0, 0, 0.3807], ["Ni", "3a", 0, 0, 0], ["Sn", "9d", 0.5, 0, 0.5], ["O", "6c", 0, 0, 0.2428], ["O", "18h", 0.1512, 0.8488, 0.0895]], "relaxed_in": "r²SCAN+U (U = 2.4 eV on Ni)", "starting_structure": "a calculated one, made by putting other elements into a structure from the Materials Project or the Crystallography Open Database and relaxing it with the learned potential PET-OMat"}, "values": {"magnetic_order": "antiferromagnetic", "kind_of_order_is_decided_in_this_method": true, "net_moment_μB_per_formula_unit": 0.0, "site_moments_μB": {"Ni": [1.7, -1.7], "O2": [0.04, -0.04]}, "with_spin_orbit": {"sizes_of_spin_moments_μB": {"Ni": 1.69}}, "without_it_on_the_same_k_points": {"sizes_of_spin_moments_μB": {"Ni": 1.7}}, "list_of_orders": [{"order": "the ground state's order (spins opposed in all of the Ni–Ni pairs at 6.09 Å)", "energy_meV_per_magnetic_atom": -4.8}, {"order": "spins opposed in 2/3 of the Ni–Ni pairs at 6.09 Å", "energy_meV_per_magnetic_atom": -3.6}, {"order": "spins opposed in 1/3 of the Ni–Ni pairs at 6.09 Å", "energy_meV_per_magnetic_atom": -2.0}, {"order": "parallel spins", "energy_meV_per_magnetic_atom": 0}]}, "ground_state": {"method": "r²SCAN+U", "program": "dft", "energy_above_hull_meV_per_atom": 9}, "notes_on_the_results": {"notes": ["By their coarse meshes of k-points, the list's energies can be several meV off.", "Spins are opposed in all of the Ni–Ni pairs at 6.09 Å and in none at 6.24 Å. The spins form alternating (001) layers, 4.9 Å apart. With its spins parallel, the net moment is 2.00 μB per formula unit, which counts the spin outside the spheres too.", "This is the lowest state found from five collinear starts. The list's distances and energies, per Ni, are from rougher runs with fewer k-points, on the structure relaxed from parallel spins. With the full k-points, and relaxed only where that promised a gain, this state lies 4.8 meV per Ni below parallel spins. Relaxing this order promised next to no gain, so its structure is the one to which the parallel start relaxed. The list leaves out the state without moments, which lies at +2487."]}}